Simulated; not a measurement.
{"formula": "Al2Ge2O7", "space_group": "C2/c", "property": "point defect", "of": {"defect": "Ga on Ge's site"}, "method": {"name": "r²SCAN supercell at one k-point, searched from several starting structures in PBEsol, relaxed in VASP, given its energies by single points in our DFT code, corrected for its size, and set against HSE06's band edges", "program": "VASP 6.6.1 for the supercells' structures, with our DFT code for their energies, our DFT code for the band edges and the permittivity, and pydefect 0.10.1 for the correction", "known_error": "Twenty-four acceptors' levels were 0.26 eV from measured ones on average, and mostly too deep; formation energies were 0.5 eV off for Schottky and Frenkel pairs, nearly all in halides, and a like calculation of neutral oxygen vacancies was 0.8 eV off. All those tests but the oxygen vacancies' had VASP's energies for the supercells, and not our DFT code's. The cells weren't relaxed again in our DFT code, which would usually change the energies only slightly. A capture's relaxation and emission peak are more sensitive to that."}, "notes": ["Charges from +1 to −1 were calculated, in a supercell of 88 atoms whose images lie 9.8 Å apart. There, at one mean-value k-point, away from Γ, VASP relaxed eight defect structures with PBEsol, and then, with r²SCAN, the best at each charge that the defect held. A relaxation stops, often at its first step in the second functional, once it is predicted to gain under 4 meV more in the first or 8 meV in the second, and that gain is counted. One that runs out of steps may have up to 50 meV left. The size correction (after Kumagai and Oba) uses a static permittivity of 6.1 to 9.1 by axis.", "The remaining notes are on the crystal's structure and ground state.", "The gap in r²SCAN is typically 20 to 30% too narrow, by our tests."], "values": {"host_band_gap_eV": 5.62, "stable_charges": [1, 0, -1], "transition_levels": [{"charges": "+1/0", "above_valence_band_eV": 0.5, "below_conduction_band_eV": 5.12}, {"charges": "0/-1", "above_valence_band_eV": 1.66, "below_conduction_band_eV": 3.96}], "formation_energy_with_fermi_level_at_valence_band_top_eV": {"+1": null, "0": 2.16, "-1": 3.82}, "formation_energy_with_fermi_level_in_mid_gap_eV": 1.01, "growth_for_these_energies": {"favours_the_defect": "most", "chemical_potentials_from_elements_at_0_K_eV": {"Ga": -3.57, "Ge": -3.25}, "in_equilibrium_with": ["the phases into which the crystal would decompose, in its place", "O₂ gas at 1000 K and 1 bar", "solid Al₂GeO₅ (structure by analogy)", "solid Ga₂O₃ from the Materials Project"]}, "unpaired_electrons": {"+1": null, "0": 1, "-1": 0}, "capture_of_a_carrier": {"charge_before": 0, "captures": "electron", "zero_phonon_line_eV": 3.96, "relaxation_energy_eV": 1.23, "mean_phonon_energy_meV": 69, "huang_rhys_factor": 17.9, "classical_barrier_to_nonradiative_capture_eV": 1.51, "emission_peak_if_radiative_eV": 2.73, "emission_width_at_300_K_eV": 0.74}}, "structure": {"cell": {"a": 7.159, "b": 7.742, "c": 9.716, "beta": 110.5}, "sites": [["Al", "8f", 0.1706, 0.0769, 0.4788], ["Ge", "8f", 0.2406, 0.2518, 0.7945], ["O", "4e", 0, 0.6657, 0.25], ["O", "8f", 0.1008, 0.0831, 0.1026], ["O", "8f", 0.2111, 0.2723, 0.3714], ["O", "8f", 0.2135, 0.4314, 0.1016]], "relaxed_in": "r²SCAN", "starting_structure": "a measured one from the Crystallography Open Database"}, "ground_state": {"method": "r²SCAN", "program": "our DFT code", "energy_above_hull_meV_per_atom": 28, "magnetic_order": "none"}, "notes_on_the_results": {"notes": ["Aligned by the mean electrostatic potential, HSE06's valence-band top lies 0.86 eV below r²SCAN's, and its conduction-band bottom 0.30 eV above r²SCAN's, whose gap is 4.46 eV with the supercell's settings. Unless it is said below, a deep level stays put while those edges move, so its depth changes by that edge's shift.", "The formation energies and levels are from single points in our DFT code with r²SCAN, at the same k-point, on the structures that VASP relaxed: the perfect cell's and the defect's at charges of +1, 0 and −1. The elements' energies are our DFT code's too, as the chemical potentials are. The structures, the spins, the orbitals that decide which states count and the relaxation that follows a capture are VASP's. So are r²SCAN's own gap and band edges above, and the energy by which the perfect crystal traps a carrier, which therefore compares only roughly with the energies here.", "At a charge of −1, it has 4 O at 1.78 to 1.86 Å, where Ge had 4 O at 1.70 to 1.77 Å. At a charge of 0, with one unpaired electron and 75% of the atoms' spin on one O, it has 4 O at 1.78 to 1.90 Å, where Ge had 4 O at 1.70 to 1.77 Å. At a charge of +1, it has 5 O at 1.77 to 2.03 Å, where Ge had 4 O at 1.70 to 1.77 Å, and lies 0.6 Å off the site, and 2 O atoms have moved 0.8 to 1.1 Å off their sites.", "These energies put the crystal 28 meV per atom above its competing phases of other formulas, which is within the functional's error, so it is taken as level with them, which narrows the chemical potentials' range or fixes them.", "At a charge of 0 the defect can capture an electron from the conduction-band bottom, which frees 3.96 eV. The atoms then move, by 2.2 amu^½ Å in mass-weighted distance, and give 1.23 eV to phonons, so the emission peaks at 2.73 eV. Of that relaxation, 0.39 eV is the correction for the cell's size, mostly for the ions' polarisation beyond it. The motion and its forces are only those within the cell. By the forces that set off that motion, the phonons' mean energy is 69 meV, and so the Huang–Rhys factor is 18. That makes the band 0.69 eV wide at half its height in the cold, and 0.74 eV at 300 K. The two states' parabolas cross 1.5 eV up, which is the classical barrier to capture without light. Any error in HSE06's gap passes into these energies. Stiff modes rule the phonons' mean energy, so the Huang–Rhys factor is a lower bound. In our tests in GaN, this method's emission peaks were 0.15 to 0.9 eV too low.", "O₂ is taken as no richer than at 1000 K and 1 bar, and all else is at 0 K. With the Fermi level less than 1.80 eV below the conduction-band bottom its energy is below zero, so it would form until it had pushed the Fermi level back.", "The level (+1/0) lies inside r²SCAN's own valence band, and would leave the gap if it moved with that edge to HSE06's. By this method, the last hole at a charge of +1 is bound hardly more deeply, if at all, than one that traps itself in the perfect crystal, which gains 1.00 eV with its self-interaction avoided. So it may belong or pass to the host, and that charge may not be stable. This Ga has no valence electron left to give once the defect's charge is −1, so at +1 the further holes are on the host's atoms, some of which may have formed a new bond. Only the nearest neighbours are listed, so longer bonds may be left out. HSE06 often makes so wide a gap too narrow, by a few tenths of an eV or, in the widest, by over 2 eV, so levels may lie further from one edge or both than is given, and one just inside the true gap may be missed. The edges' error also passes into the formation energies of charged states, and of those with a shallow or localised carrier.", "With two or more holes, this defect may have a lower structure than the search found, since two O atoms can then bond, and not every pair was tried. So the values that this is likeliest to change aren't given, and the others are for the structures that were found."]}, "run_times": {"this_property": ["Our DFT code, r²SCAN single point, 5 runs: from 7 s (22 atoms, 45 k-points) to 2.4 min (88 atoms, 1 k-point, spin-polarised) on 4 vCPUs, summing to 4.3 min.", "Our DFT code, HSE06 single point with band energies (22 atoms, 30 k-points, bands at 1 k-point): 48 s on 16 vCPUs (AMD EPYC).", "Our DFT code, r²SCAN single point with band energies (22 atoms, 75 k-points, bands at 4 k-points): 14 s on 4 vCPUs (AMD EPYC).", "Our DFT code, r²SCAN DFPT Γ-point phonons, permittivity and Born charges with their ground state (22 atoms, 45 k-points, further k-points of its own for the field's response): 35 s on 16 vCPUs (AMD EPYC).", "pydefect, finite-size charge corrections, 9 runs: 2 s each on 4 vCPUs, summing to 18 s.", "Its runs, timed or not, include those on the perfect crystal, and any on an element, but not those behind its hull of competing phases."]}}